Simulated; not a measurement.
{"formula": "WPd6Zn", "space_group": "P4/mmm", "property": "Bader charges", "method": {"name": "r²SCAN, with Bader's analysis of the density", "program": "our DFT code", "known_error": "In our tests on over 100 crystals, our DFT code's and VASP's mean charges of an element differed by 0.01 e in the median, and by about 0.3 e at most, in perchlorates, where our DFT code's match a calculation with all the electrons."}, "notes": ["Sites are numbered by element in the order of the structure's list, and are given only where an element's atoms differ by 0.05 e or more.", "A Bader charge is not an oxidation state: in a salt it's usually smaller, and in an alloy it also counts how the atoms share the space.", "Our own script averages the atoms' charges, and gives any maximum of the density on a bond between two like atoms of a non-metal or metalloid to those atoms.", "Electrons between the atoms, as in an electride, count as an atom's unless the density has a maximum there.", "The values leave out spin–orbit coupling."], "values": {"mean_charges_e": {"W": 1.18, "Pd": -0.28, "Zn": 0.52}, "charges_of_unlike_sites_e": {"Pd1": -0.31, "Pd2": -0.25, "Pd3": -0.28}, "mean_basin_volumes_Å3": {"W": 13.7, "Pd": 15.4, "Zn": 11.7}}, "structure": {"cell": {"a": 3.888, "c": 7.774}, "sites": [["W", "1a", 0, 0, 0], ["Pd", "1c", 0.5, 0.5, 0], ["Pd", "1d", 0.5, 0.5, 0.5], ["Pd", "4i", 0, 0.5, 0.2437], ["Zn", "1b", 0, 0, 0.5]], "relaxed_in": "r²SCAN", "starting_structure": "a calculated one from the Alexandria database"}, "ground_state": {"method": "r²SCAN", "program": "our DFT code", "energy_above_hull_meV_per_atom": 16, "magnetic_order": "none"}, "run_times": {"this_property": ["Our DFT code, r²SCAN single point with Bader charges (8 atoms, 810 k-points): 26 s on 4 vCPUs (AMD EPYC)."]}}